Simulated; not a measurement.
{"formula": "TiFe", "space_group": "Pm-3m", "property": "sound speeds, the Debye temperature, and rough estimates of the thermal conductivity", "method": {"name": "Christoffel's equation for sound, starting from the crystal as relaxed in AM05", "program": "VASP 6.6.1", "run_in": "AM05", "by_quantity": ["Debye temperature, longitudinal speed of sound, transverse speed of sound: AM05, from the elastic constants"], "in_general": "The elastic constants, from strained cells in the ground state's own method, give the speeds and the Debye temperature. Cahill's model gives the conductivity of a glass, and Slack's formula a rough one for the crystal, with no scattering calculated and the anharmonicity guessed from Poisson's ratio. In our test on 51 measured crystals, with r²SCAN's elastic constants, Slack's was typically off by a factor of 2.6, either way. The ground state's own program gives the stresses. Our own scripts fit the elastic constants to them, and apply the published formulas."}, "values": {"longitudinal_sound_speed_of_a_polycrystal_in_km/s": 7.07, "shear_sound_speed_of_a_polycrystal_in_km/s": 3.86, "Debye_mean_of_the_sound_speeds_in_km/s": 4.26, "highest_sound_speed_in_any_direction_in_km/s": 7.76, "lowest_sound_speed_in_any_direction_in_km/s": 3.35, "acoustic_impedance_of_a_polycrystal_in_MRayl": 49.2, "Debye_temperature_from_the_elastic_constants_in_K": 548, "least_lattice_thermal_conductivity_at_300_K_by_Cahill's_model_in_W/(m_K)": 1.24, "lattice_thermal_conductivity_at_300_K_by_Slack's_formula_in_W/(m_K)": null}, "structure": {"cell": {"a": 2.914}, "sites": [["Ti", "1a", 0, 0, 0], ["Fe", "1b", 0.5, 0.5, 0.5]], "relaxed_in": "AM05", "starting_structure": "a measured one from the Crystallography Open Database"}, "notes_on_the_results": {"notes": ["Sound, from the elastic constants by VASP's AM05: in a polycrystal 7.07 km/s lengthwise and 3.86 in shear, from a bulk modulus of 210 GPa, a shear modulus of 104 GPa and a density of 6.96 g/cm³. Its acoustic impedance is 49.2 MRayl.", "The three waves' speeds in km/s are 7.76, 3.35 and 3.35 along a. Over all directions they range from 3.35 to 7.76.", "Debye temperature: 548 K, from a mean speed of 4.26 km/s, which is over the single crystal's directions and weights the slowest waves most.", "Cahill's model gives 1.24 W/(m K) at 300 K for the conductivity that its lattice would have as a glass, which is roughly the least that it could have.", "In AM05 it is a metal, whose electrons carry and scatter heat, so Slack's estimate is left out."]}, "run_times": {"this_calculation": ["The learned potential PET-OMat, finite-difference Hessian to precondition DFT's relaxation, 2 runs (2 atoms): 1 s each on 4 vCPUs (AMD EPYC).", "VASP, AM05 relaxation in a fixed cell for the elastic constants, 2 runs (2 atoms, 28×28×28 k-mesh, 1 step): 4.8 to 7.2 min each on 16 vCPUs (AMD EPYC).", "Together these used 3.2 vCPU-hours."]}}